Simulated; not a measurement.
{"formula": "Y2OS2", "space_group": "P2_1/c", "property": "point defect", "of": {"defect": "interstitial O"}, "method": {"name": "HSE06 supercell at one k-point, with the atoms held where r²SCAN left them after a search in PBEsol, and corrected for its size", "program": "VASP 6.6.1, with our DFT code for the band gap and the permittivities, and pydefect 0.10.1 for the correction"}, "notes": ["Charges from +2 to −2 were calculated, in a supercell of 60 atoms whose images lie 9.7 Å apart. There, at one mean-value k-point, away from Γ, VASP relaxed 16 defect structures with PBEsol, and then, with r²SCAN, the best at each charge that the defect held. A relaxation stops, often at its first step in the second functional, once it is predicted to gain under 4 meV more in the first or 8 meV in the second, and that gain is counted. One that runs out of steps may have up to 50 meV left. The size correction (after Kumagai and Oba) uses a static permittivity of 15.8 to 17.3 by axis.", "Only its likeliest places were calculated, so a lower one may have been missed. Only the nearest neighbours are listed, so longer bonds may be left out.", "The remaining notes are on the crystal's structure and ground state.", "The gap in r²SCAN is typically 20 to 30% too narrow, by our tests."], "caution": "Some of these results are doubtful; see the notes after them.", "structure": {"cell": {"a": 8.282, "b": 6.89, "c": 6.866, "beta": 99.48}, "sites": [["Y", "4e", 0.0757, 0.1444, 0.3217], ["Y", "4e", 0.3612, 0.5541, 0.2497], ["O", "4e", 0.1166, 0.0872, 0.6494], ["S", "4e", 0.1801, 0.6335, 0.5758], ["S", "4e", 0.4241, 0.2234, 0.4694]], "relaxed_in": "r²SCAN", "starting_structure": "a measured one from the Crystallography Open Database"}, "values": {"host_band_gap_eV": 3.58, "stable_charges": [2, 0, -2], "transition_levels": [{"charges": "+2/0", "above_valence_band_eV": 0.43, "below_conduction_band_eV": 3.15}, {"charges": "0/-2", "above_valence_band_eV": 1.88, "below_conduction_band_eV": 1.7}]}, "ground_state": {"method": "r²SCAN", "program": "our DFT code", "energy_above_hull_meV_per_atom": 11, "magnetic_order": "none"}, "notes_on_the_results": {"notes": ["VASP then ran HSE06 on five of the defect's structures and on the perfect cell, with the atoms held. Those are the states that were stable in r²SCAN or might become so, and the hybrid hasn't tested any other charge. The valence-band top is the perfect cell's highest level, moved by r²SCAN's step from its k-point to the true top, and the gap of 3.6 eV is HSE06's by our DFT code.", "As the Fermi level rises through the gap, the defect's charge goes from +2 to 0, then −2. (+2/0) lies 0.43 eV above the valence-band top and 3.15 eV below the conduction-band bottom. It takes more than one electron at once (negative U), and there the charge +1 lies 0.30 eV higher. (0/−2) lies 1.88 eV above the valence-band top and 1.70 eV below the conduction-band bottom. It takes more than one electron at once (negative U), and there the charge −1 lies 0.77 eV higher.", "Counting from the valence-band top, the study from r²SCAN's energies, in the same gap, has (+2/0) at 0.43 eV; (0/−2) at 1.80 eV.", "At a charge of −2, it has 3 Y at 2.14 to 2.24 Å. At a charge of 0, it has 1 S at 1.65 Å. At a charge of +2, it has 1 S at 1.61 Å, and one S atom has moved 1.2 Å away from it.", "At a charge of +1, HSE06 leaves a force of 1.2 eV/Å, net of any in the perfect cell, on an atom of a localised state that misses being stable by 0.30 eV, so that state might gain up to some tenths of an eV by relaxing.", "HSE06 often makes so wide a gap too narrow, by a few tenths of an eV or, in the widest, by over 2 eV, so levels may lie further from one edge or both than is given, and one just inside the true gap may be missed."], "on_the_method": {"known_error": "This sort of defect wasn't checked systematically, but donors' levels deeper than 0.1 eV were 0.3 eV from measured ones on average, and anion vacancies' 0.5 eV."}}, "run_times": {"this_property": ["Our DFT code, r²SCAN single point (20 atoms, 24 k-points): 11 s on 4 vCPUs (AMD EPYC).", "Our DFT code, HSE06 single point with band energies (20 atoms, 24 k-points, bands at 1 k-point): 1.8 min on 16 vCPUs (AMD EPYC).", "Our DFT code, r²SCAN single point with band energies (20 atoms, 54 k-points, bands at 4 k-points): 18 s on 4 vCPUs (AMD EPYC).", "Our DFT code, r²SCAN DFPT Γ-point phonons, permittivity and Born charges with their ground state (20 atoms, 24 k-points, further k-points of its own for the field's response): 55 s on 16 vCPUs (AMD EPYC).", "pydefect, finite-size charge corrections, 19 runs: 2 to 3 s each on 4 vCPUs, summing to 50 s.", "Its runs, timed or not, include those on the perfect crystal, and the semilocal search for the defect's structures."]}}